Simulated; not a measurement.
{"formula": "Y2ScInS6", "space_group": "R3", "property": "point defect", "of": {"defect": "Y vacancy", "site": ["Y", "3a", 0, 0, 0.4954]}, "method": {"name": "r²SCAN supercell at one k-point, searched from several starting structures in PBEsol, corrected for its size, and set against HSE06's band edges", "program": "VASP 6.6.1, with our DFT code for the band edges and the permittivity, and pydefect 0.10.1 for the correction"}, "notes": ["At a charge of −1 or above, the vacancy's holes can bond the anions around it in many ways. So further starting structures brought those anions together, or moved one towards the empty site. The most promising new structures, if any, were also relaxed in r²SCAN, and count where it finds them clearly lower. A still lower one isn't ruled out.", "The remaining notes are on the crystal's structure and ground state.", "The gap in r²SCAN is typically 20 to 30% too narrow, by our tests."], "caution": "Some of these results are doubtful; see the notes after them.", "structure": {"cell": {"a": 6.731, "c": 17.961}, "sites": [["Y", "3a", 0, 0, 0], ["Y", "3a", 0, 0, 0.4954], ["Sc", "3a", 0, 0, 0.6978], ["In", "3a", 0, 0, 0.2024], ["S", "9b", 0.0415, 0.348, 0.7683], ["S", "9b", 0.0427, 0.684, 0.2684]], "relaxed_in": "r²SCAN", "starting_structure": "a calculated one from the Alexandria database"}, "values": {"host_band_gap_eV": 2.65, "stable_charges": [3, 1, -3], "further_charges_may_be_stable": true, "transition_levels": [{"charges": "+3/+1", "above_valence_band_eV": 0.65, "below_conduction_band_eV": 2.0}, {"charges": "+1/-3", "above_valence_band_eV": 1.25, "below_conduction_band_eV": 1.4}], "formation_energy_with_fermi_level_at_valence_band_top_eV": {"+3": 0.22, "+2": 0.92, "+1": 1.52, "0": 3.48, "-1": 4.29, "-3": 6.52}, "formation_energy_with_fermi_level_in_mid_gap_eV": 2.55, "growth_for_these_energies": {"favours_the_defect": "most", "chemical_potentials_from_elements_at_0_K_eV": {"Y": -6.02}, "in_equilibrium_with": ["the phases into which the crystal would decompose, in its place", "elemental S", "solid Y₂S₃ (structure by analogy)"]}, "opposite_growth": {"chemical_potentials_from_elements_at_0_K_eV": {"Y": -4.48}, "in_equilibrium_with": ["the phases into which the crystal would decompose, in its place", "solid In₂S₃ from the Materials Project", "solid Y₂S₃ (structure by analogy)", "solid InS from the Materials Project"], "adds_to_formation_energy_eV": 1.54}}, "ground_state": {"method": "r²SCAN", "program": "our DFT code", "energy_above_hull_meV_per_atom": 52, "magnetic_order": "none"}, "notes_on_the_results": {"notes": ["Charges from +3 to −3 were calculated, in a supercell of 50 atoms whose images lie 9.8 Å apart. There, at one mean-value k-point, away from Γ, VASP relaxed 54 defect structures with PBEsol, and then, with r²SCAN, the best at each charge that the defect held. A relaxation stops, often at its first step in the second functional, once it is predicted to gain under 4 meV more in the first or 8 meV in the second, and that gain is counted. One that runs out of steps may have up to 50 meV left. The size correction (after Kumagai and Oba) uses a static permittivity of 18 to 20 by axis. Of two sites it is on the one that is lowest at a charge of −3, by 0.16 eV in PBEsol. Its other charges were started only there, and on another site its levels may differ.", "Aligned by the mean electrostatic potential, HSE06's valence-band top lies 0.36 eV below r²SCAN's, and its conduction-band bottom 0.22 eV above r²SCAN's, whose gap is 2.06 eV with the supercell's settings. Unless it is said below, a deep level stays put while those edges move, so its depth changes by that edge's shift.", "The level (+3/+1) takes more than one electron at once, but there the charge +2 lies 0.05 eV higher, so near that a negative U isn't shown. The level (+1/−3) takes more than one electron at once (negative U), and there the charge 0 lies 0.71 eV higher, −1 lies 0.26 eV higher and −2 lies 0.22 eV higher with its hole self-trapped (and its self-interaction taken out).", "At a charge of −3, its 6 nearest S (at first 2.70 to 2.78 Å away) move about 0.05 Å outwards. At a charge of +1, one S atom nearby moves 2.6 Å, into the empty site, and then has 2 S at 2.07 to 2.10 Å. At a charge of +3, one S atom nearby moves 3.3 Å, into the empty site, and then has 3 S at 2.08 to 2.15 Å.", "At a charge of −1 it or the atoms near it can rearrange, but the best such structure that was found misses being stable by 0.26 eV where it comes nearest: one S atom nearby moves 1.1 Å, and then has 1 S at 2.09 Å.", "These energies put the crystal 52 meV per atom above its competing phases of other formulas, so it is taken as level with them, which narrows the chemical potentials' range or fixes them.", "The following capture's numbers are only for information, and aren't settled, since one of its two states is never stable. At a charge of −2 the defect can capture an electron from the conduction-band bottom, which frees 1.62 eV. The atoms then move, by 3.4 amu^½ Å in mass-weighted distance, and give 0.68 eV to phonons, so the emission peaks at 0.94 eV. Of that relaxation, 0.20 eV is the correction for the cell's size, mostly for the ions' polarisation beyond it. The motion and its forces are only those within the cell. By the forces that set off that motion, the phonons' mean energy is 28 meV, and so the Huang–Rhys factor is 25. That makes the band 0.32 eV wide at half its height in the cold, and 0.46 eV at 300 K. The two states' parabolas cross 0.32 eV up, which is the classical barrier to capture without light. Any error in HSE06's gap passes into these energies. This capture is at the level (−2/−3), 1.03 eV above the valence-band top and 1.62 eV below the conduction-band bottom. That isn't among the levels above, since the state at a charge of −2 misses being stable by 0.22 eV where it comes nearest. In that state the hole traps itself. 56% of its orbital is on one S, with 16% on another S nearby. The first S's bond to Sc, of 2.44 Å, lengthens by 0.14 Å, its bond to In, of 2.63 Å, lengthens by 0.06 Å, and its bond to Y, of 2.70 Å, lengthens by 0.07 Å. The S moves 0.21 Å relative to those neighbours.", "With the Fermi level at the valence-band top, In on Y's site and a distant vacancy of In together cost 0.6 eV less, so there this vacancy may turn into such a pair.", "With the Fermi level at the valence-band top, the formation energy is 5.50 eV at a charge of −2. By these runs that charge is never stable.", "With the Fermi level less than 0.47 eV below the conduction-band bottom its energy is below zero, so it would form until it had pushed the Fermi level back. No growth is in equilibrium with so unstable a crystal. Its own atoms' chemical potentials are on average 0.05 eV higher than those that are used, and one element's may be many times that, which would shift the formation energies, but not the levels.", "At a charge of +3 it has in effect become S on Y's site beside a vacancy of S. No barrier to that change was calculated, so a plain vacancy may persist, with other levels. Only the nearest neighbours are listed, so longer bonds may be left out. HSE06 often makes so wide a gap too narrow, by a few tenths of an eV or, in the widest, by over 2 eV, so levels may lie further from one edge or both than is given, and one just inside the true gap may be missed. The edges' error also passes into the formation energies of charged states, and of those with a shallow or localised carrier."], "on_the_method": {"known_error": "This sort of defect wasn't checked systematically, but donors' levels deeper than 0.1 eV were 0.4 eV from measured ones on average, and anion vacancies' 0.6 eV; formation energies were 0.5 eV off for Schottky and Frenkel pairs, nearly all in halides, and a like calculation of neutral oxygen vacancies was 0.8 eV off."}}, "run_times": {"this_property": ["Our DFT code, r²SCAN single point (10 atoms, 50 k-points): 8 s on 4 vCPUs (Intel Xeon).", "Our DFT code, HSE06 single point with band energies (10 atoms, 50 k-points, bands at 2 k-points): 43 s on 16 vCPUs (AMD EPYC).", "Our DFT code, r²SCAN single point with band energies (10 atoms, 98 k-points, bands at 4 k-points): 13 s on 4 vCPUs (Intel Xeon).", "Our DFT code, r²SCAN DFPT Γ-point phonons, permittivity and Born charges with their ground state (10 atoms, 4×4×4 k-mesh, further k-points of its own for the field's response): 39 s on 16 vCPUs (Intel Xeon).", "pydefect, finite-size charge corrections, 69 runs: 2 to 5 s each on 4 vCPUs, summing to 2.9 min.", "Its runs, timed or not, include those on the perfect crystal, and any on an element, but not those behind its hull of competing phases."]}}